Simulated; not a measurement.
{"formula": "K2CaMgBr6", "space_group": "P2_1/c", "property": "orbital make-up of the electronic states", "method": {"name": "r²SCAN+rVV10, with Löwdin's projections of the states", "program": "our DFT code", "known_error": "In our tests on 61 crystals, our DFT code and VASP agreed within 0.05 eV on a centre and 1 point on a share nine times in ten, but another choice of orbitals often changes a share by 10 to 60% of itself, and typically moves a centre by 0.1 eV, or by 0.3 for an early metal's d and 0.7 for a metal's p."}, "notes": ["Our DFT code projects the states on free atoms' orbitals, made orthogonal by Löwdin's method, and our own script averages over energy, so counts and shares are approximate.", "A shell's centre is the mean energy of the middle 80% of its filled states, over all its element's atoms, and its marks are the means around their 10% and 90% points. Its count includes its share of the bonds, so a formally empty shell has one too.", "Energies are from the valence-band top, and states are counted down to −17 eV. A shell may have gaps between its marks, so its centre is a mean and needn't be a level. Weight in a distant band can pull a mark far out, and the centre too.", "The shares of the highest filled and the lowest empty state are means over any states that are degenerate with them. Those within 0.3 eV can differ, since a flatter band nearby can outweigh that state.", "The empty d shell of Ca is projected on for the shares, and not for the counts.", "The d shell of Ca is wide enough to take in part of the neighbours' states, so its weight in the filled states can be too high.", "These states are calculated without spin–orbit coupling, which would split Br 4p.", "The remaining notes are on the crystal's structure and ground state.", "The gap of a halide in r²SCAN+rVV10 is typically 25 to 35% too narrow, by our tests."], "caution": "Some of these results are doubtful; see the notes after them.", "values": {"filled_shells": {"K 3p": {"electrons_per_atom": 6.0, "centre_eV": -11.53, "lower_mark_eV": -11.6, "upper_mark_eV": -11.5}, "Br 4p": {"electrons_per_atom": 5.8, "centre_eV": -0.98, "lower_mark_eV": -2.2, "upper_mark_eV": -0.1}}, "shares_within_0.3_eV_of_the_valence_band_top_percent": {"Br 4p": 98, "Ca 3d": 1, "the rest": 1}, "shares_within_0.3_eV_of_the_conduction_band_bottom_percent": {"Br 4p": 4, "Ca 3d": 3, "the rest": 93}, "shares_of_the_highest_filled_state_percent": {"Br 4p": 99, "the rest": 1}, "shares_of_the_lowest_empty_state_percent": {"Br 4p": 2, "Ca 3d": 1, "the rest": 97}}, "structure": {"cell": {"a": 7.342, "b": 7.746, "c": 12.91, "beta": 124.43}, "sites": [["K", "4e", 0.2791, 0.0786, 0.7519], ["Ca", "2a", 0, 0, 0], ["Mg", "2d", 0.5, 0, 0.5], ["Br", "4e", 0.163, 0.018, 0.2597], ["Br", "4e", 0.2476, 0.6873, 0.0475], ["Br", "4e", 0.3659, 0.2054, 0.0481]], "relaxed_in": "r²SCAN+rVV10", "starting_structure": "a calculated one from the Alexandria database"}, "ground_state": {"method": "r²SCAN+rVV10", "program": "our DFT code", "energy_above_hull_meV_per_atom": 17, "magnetic_order": "none"}, "notes_on_the_results": {"notes": ["The highest energy at which K 3p holds most of the states is −11.42 eV, and the next band begins 8.10 eV above that.", "The rest of the states lies in shells that aren't named, such as most elements' outer s, or in no orbital, as between the atoms. At the conduction-band bottom it is so large that the named shells are a poor description. Most metals' empty p shells aren't projected on, so their neighbours' counts and shares take in part of that weight."]}, "run_times": {"this_property": ["Our DFT code, r²SCAN+rVV10 single point with density of states, 2 runs (20 atoms, 48 k-points, 336-point k-mesh for the density of states): 69 s to 1.8 min each on 16 vCPUs (Intel Xeon).", "Of these, the runs added for the analysis of the shells (methods run: r²SCAN+rVV10) used 18 vCPU-minutes.", "Of these, the runs added for the analysis of the band edges (methods run: r²SCAN+rVV10) used 29 vCPU-minutes.", "A calculation may also rest on runs that weren't added for it."]}}